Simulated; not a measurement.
{"material": "amorphous Hf₅₇Al₄₃ oxide", "family": "amorphous high-κ oxides", "design": {"base": "Al", "second": "Hf", "second_percent": 57, "third": null, "third_percent": 0, "fourth": null, "fourth_percent": 0, "nitrogen": 0}, "nominal_atomic_percent": {"Al": 15.44, "Hf": 20.47, "O": 64.09}, "method": "One cell of this glass, which learned potentials quenched from the melt and DFT then relaxed. One cell's values scatter about the glass's. Springs kept the hot anions from pairing. So fast a quench leaves more disorder than a real glass has, and the composition may really crystallise or unmix. VASP then calculated the cells in r²SCAN+rVV10 at one k-point, without spin. A learned potential proposes how the ions follow a strain or a field, and directions in which it slides are pinned. That can leave one cell's modulus a fifth too high. The moduli are Voigt's averages, an upper bound. Neighbours are counted within 1.32 times the cation's usual distance to its three nearest anions, and their means are over the cations. The mean bond length averages each kind of bond's median. The formation energy is from the elements' crystals and molecules, with no correction. The electrons' responses are plain r²SCAN's. The spectrum is of independent electrons on a finer mesh, with the empty bands raised by HSE06's shift. Tauc's line is fitted where α is 30,000 to 200,000 per cm, and no gap is given where it ends well below the cells' lowest transitions. The index is at 633 nm, from ε∞ in a finite field, with that spectrum's dispersion.", "check_against_measurements": {"summary": "Against measurements on dense films and bulk glasses of oxides and oxynitrides, this method's mean error, and its root-mean-square error in a change, were: density 1% low and 5% (45 cases); Young's modulus 18% low and 21% (29 cases); index 1% high and 3% (34 cases); dielectric constant κ 3% low and 37% (76 cases); Tauc gap 13% low and 23% (31 cases, and 1 with no value). Over amorphous materials of all sorts, they were 1% high and 2% for 50 bond lengths, and 1% high and 13% for 53 coordination numbers. No formation energy or thermal conductivity was compared.", "properties": {"density": {"bar": "met", "least_change_taken_as_resolved": "12%"}, "Young's modulus": {"bar": "missed, with an error in a change of 21% (23% among films), against a bar of 11% and 64% for predicting no change", "least_change_taken_as_resolved": "26%"}, "refractive index": {"bar": "missed, with an error in a change of 4.1% among films, against a bar of 3.5% and 19% for predicting no change", "least_change_taken_as_resolved": "7%"}, "dielectric constant κ": {"bar": "missed, with an error in a change of 37% (45% among films), against a bar of 15% and 90% for predicting no change", "least_change_taken_as_resolved": "57%"}, "Tauc gap": {"bar": "missed, with an error in a change of 23%, against a bar of 9% and 39% for predicting no change", "least_change_taken_as_resolved": "26%"}, "mean bond length": {"bar": "missed, with an error in a change of 2.7% among films, against a bar of 2% and 22% for predicting no change", "least_change_taken_as_resolved": "4%"}, "mean coordination number": {"bar": "missed, with an error in a change of 13% (15% among films), against a bar of 10% and 69% for predicting no change", "least_change_taken_as_resolved": "17%"}}}, "atoms_in_the_cell": {"Al": 16, "Hf": 21, "O": 66}, "density_g_per_cm3": 7.264, "youngs_modulus_gpa": 170.022, "mean_coordination": 5.595, "mean_bond_length_angstrom": 2.001, "formation_energy_ev_per_atom": -3.543, "static_dielectric_constant": 13.937, "refractive_index": 1.94, "tauc_gap_ev": 5.792, "bulk_modulus_gpa": 147.466, "shear_modulus_gpa": 65.001, "electronic_dielectric_constant": 3.674, "hse06_gap_between_levels_at_gamma_ev": 5.644, "failures": [], "structure_from_the_learned_potential": {"cubic_cell_side_angstrom": 10.622, "positions_angstrom": {"Al": [[2.483, 3.314, 2.692], [10.601, 5.485, 9.702], [3.812, 9.053, 1.459], [7.977, 8.487, 6.765], [8.429, 5.439, 7.242], [7.012, 0.907, 3.9], [4.262, 5.449, 2.337], [5.358, 2.7, 6.043], [4.354, 1.041, 3.486], [9.606, 8.817, 2.357], [0.201, 1.369, 8.259], [9.142, 0.257, 10.615], [9.027, 3.167, 10.046], [8.288, 2.19, 6.893], [3.469, 5.124, 10.157], [6.684, 4.548, 3.697]], "Hf": [[6.272, 7.85, 3.776], [2.571, 4.657, 7.365], [2.074, 9.45, 4.064], [3.142, 6.609, 4.73], [6.63, 0.764, 8.698], [3.726, 0.368, 9.59], [6.967, 5.42, 9.797], [6.671, 8.48, 0.504], [10.473, 4.25, 5.324], [0.797, 9.053, 9.969], [5.282, 9.809, 6.009], [9.698, 2.551, 2.619], [9.704, 0.218, 5.001], [5.661, 2.928, 0.905], [8.926, 5.618, 2.158], [1.674, 2.865, 10.596], [2.073, 1.787, 5.775], [2.316, 9.554, 7.167], [1.533, 6.725, 1.429], [5.116, 6.852, 7.651], [0.133, 7.168, 6.661]], "O": [[6.568, 9.811, 4.315], [0.141, 9.648, 3.434], [0.281, 7.144, 10.37], [6.038, 7.356, 9.494], [3.335, 10.567, 5.538], [2.901, 3.632, 9.136], [6.501, 2.26, 7.314], [10.355, 0.081, 9.346], [2.998, 2.136, 3.869], [6.694, 5.478, 7.745], [4.734, 0.309, 7.83], [1.124, 3.304, 6.66], [5.81, 1.481, 2.512], [4.899, 6.238, 3.755], [1.447, 5.616, 5.614], [9.429, 5.956, 5.738], [9.765, 4.558, 0.6], [3.458, 10.3, 2.725], [2.636, 9.371, 9.142], [1.832, 8.11, 5.689], [8.713, 0.791, 3.141], [9.837, 1.211, 6.85], [3.646, 2.982, 6.455], [2.159, 8.583, 0.893], [8.859, 3.796, 6.536], [8.814, 7.245, 7.703], [4.314, 8.443, 4.623], [7.361, 3.565, 0.042], [0.625, 8.669, 7.928], [5.334, 1.582, 10.067], [3.508, 3.242, 1.223], [4.774, 9.688, 0.117], [4.129, 8.527, 7.193], [2.708, 5.0, 3.163], [1.596, 5.059, 0.081], [8.925, 4.904, 8.984], [5.591, 4.358, 2.321], [7.689, 6.565, 0.674], [0.125, 2.847, 9.297], [0.123, 2.216, 4.468], [1.056, 10.579, 5.541], [5.291, 8.172, 1.978], [7.482, 6.146, 3.552], [5.374, 1.206, 4.976], [6.135, 3.885, 5.121], [5.183, 4.617, 10.285], [1.909, 0.942, 7.761], [3.574, 6.264, 0.97], [2.238, 7.614, 3.167], [8.366, 1.863, 8.846], [9.307, 1.848, 0.717], [8.02, 3.679, 2.813], [6.462, 7.789, 6.031], [1.023, 2.779, 1.909], [7.522, 10.187, 10.285], [10.284, 4.555, 3.357], [4.022, 5.717, 6.314], [10.261, 7.122, 2.332], [7.063, 9.9, 7.358], [0.73, 5.731, 8.049], [3.519, 6.09, 8.679], [9.301, 8.965, 5.713], [7.968, 1.341, 5.346], [2.174, 0.982, 10.617], [7.831, 8.598, 2.312], [9.969, 9.553, 0.823]]}}, "structure_relaxed_by_dft": {"cubic_cell_side_angstrom": 10.617, "positions_angstrom": {"Al": [[2.491, 3.316, 2.704], [10.595, 5.487, 9.701], [3.819, 9.067, 1.441], [7.973, 8.474, 6.761], [8.426, 5.43, 7.239], [7.015, 0.906, 3.899], [4.272, 5.449, 2.344], [5.352, 2.694, 6.05], [4.357, 1.038, 3.49], [9.601, 8.816, 2.352], [0.219, 1.375, 8.251], [9.144, 0.254, 10.595], [9.015, 3.165, 10.035], [8.284, 2.176, 6.9], [3.462, 5.11, 10.164], [6.685, 4.555, 3.702]], "Hf": [[6.268, 7.85, 3.77], [2.568, 4.646, 7.368], [2.081, 9.447, 4.059], [3.134, 6.599, 4.73], [6.617, 0.745, 8.697], [3.702, 0.414, 9.563], [6.959, 5.42, 9.788], [6.664, 8.477, 0.498], [10.464, 4.244, 5.327], [0.805, 9.053, 9.96], [5.281, 9.803, 6.0], [9.7, 2.555, 2.612], [9.704, 0.219, 5.005], [5.656, 2.934, 0.899], [8.918, 5.623, 2.155], [1.636, 2.879, 10.609], [2.062, 1.783, 5.764], [2.318, 9.547, 7.158], [1.534, 6.738, 1.425], [5.1, 6.846, 7.652], [0.132, 7.174, 6.645]], "O": [[6.564, 9.812, 4.304], [0.132, 9.643, 3.44], [0.279, 7.145, 10.369], [6.025, 7.35, 9.491], [3.331, 10.56, 5.525], [2.892, 3.612, 9.146], [6.497, 2.249, 7.315], [10.362, 0.082, 9.327], [3.0, 2.126, 3.873], [6.686, 5.479, 7.737], [4.731, 0.303, 7.815], [1.117, 3.295, 6.663], [5.81, 1.489, 2.518], [4.905, 6.243, 3.76], [1.436, 5.614, 5.613], [9.417, 5.951, 5.736], [9.769, 4.537, 0.608], [3.47, 10.296, 2.721], [2.643, 9.389, 9.136], [1.836, 8.104, 5.675], [8.71, 0.794, 3.138], [9.845, 1.213, 6.847], [3.64, 2.98, 6.461], [2.169, 8.59, 0.887], [8.853, 3.788, 6.544], [8.808, 7.233, 7.702], [4.31, 8.445, 4.616], [7.36, 3.57, 0.051], [0.64, 8.646, 7.93], [5.334, 1.578, 10.064], [3.504, 3.256, 1.224], [4.768, 9.71, 0.098], [4.127, 8.518, 7.181], [2.731, 4.992, 3.193], [1.592, 5.06, 0.085], [8.918, 4.901, 8.988], [5.611, 4.372, 2.313], [7.688, 6.564, 0.671], [0.115, 2.85, 9.28], [0.127, 2.205, 4.466], [1.059, 10.567, 5.545], [5.28, 8.167, 1.964], [7.483, 6.151, 3.55], [5.373, 1.204, 4.981], [6.118, 3.879, 5.115], [5.177, 4.607, 10.277], [1.927, 0.945, 7.76], [3.565, 6.25, 0.98], [2.24, 7.614, 3.161], [8.353, 1.855, 8.844], [9.315, 1.844, 0.709], [8.029, 3.687, 2.827], [6.458, 7.787, 6.019], [1.03, 2.782, 1.933], [7.526, 10.173, 10.27], [10.286, 4.558, 3.358], [4.006, 5.716, 6.316], [10.258, 7.122, 2.33], [7.062, 9.89, 7.34], [0.722, 5.72, 8.047], [3.512, 6.074, 8.685], [9.316, 8.947, 5.725], [7.969, 1.335, 5.348], [2.147, 0.992, 10.616], [7.824, 8.596, 2.303], [9.971, 9.549, 0.817]]}}, "run_times": ["melt and quench on the learned potential PET-MAD-S 1.6 (with VASP's single points, to correct its pressure), 4 runs (103 atoms): 2,897 to 6,478 s each on 4 vCPUs (AMD EPYC, Intel Xeon).", "r²SCAN+rVV10 relaxation in VASP, 6 runs (103 atoms): 232 to 1,431 s each on 16 vCPUs (AMD EPYC, Intel Xeon).", "r²SCAN response to a field in VASP, 4 runs (103 atoms): 755 to 1,940 s each on 16 vCPUs (AMD EPYC, Intel Xeon).", "r²SCAN+rVV10 force constants in VASP, 4 runs (103 atoms): 427 to 759 s each on 16 vCPUs (AMD EPYC, Intel Xeon).", "r²SCAN+rVV10 elastic constants in VASP, 6 runs (103 atoms): 656 to 1,142 s each on 16 vCPUs (AMD EPYC, Intel Xeon).", "HSE06 levels in VASP, 4 runs (103 atoms): 126 to 243 s each on 16 vCPUs (AMD EPYC, Intel Xeon).", "r²SCAN optical spectrum in VASP, 4 runs (103 atoms): 424 to 950 s each on 16 vCPUs (AMD EPYC, Intel Xeon).", "melt and quench on the learned potential PET-MAD-S 1.6, 2 runs (103 atoms): 4,311 to 4,903 s each on 4 vCPUs (Intel Xeon)."]}